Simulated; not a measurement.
{"series": "Ions by the loss of H from MH2(OMe)2, in the gas", "what_changes": "the central atom, M", "about": "These values are gathered from the members' own records, and the series may have further members that aren't given here. A pair of members is compared in the methods that have both. The methods disagree on it if two put it in opposite orders, each by more than any stated margin, and it's otherwise too close to tell if one is within that margin. Signs are counted likewise. A percentage is null where the mean size is within the margin. Agreement between methods doesn't show that they're right.", "quantities": [{"quantity": "the threshold at 0 K of dissociative attachment, with the electron on what is lost, in eV", "methods_and_checks": ["A threshold is the least energy that an electron has to bring for the parts at rest, with no barrier or resonance calculated, and a negative one means that the step gives out energy. Single points in PySCF, in a triple-zeta basis with diffuse functions (quadruple zeta for CCSD(T)), on ωB97X-D3(BJ) structures, with a shared spin–orbit shift and, unless the value is vertical, zero-point energy. A member may never have been made. Each ion has the lowest form that any start reached. Other isomers weren't searched for, and may lie lower. Thresholds of attachment aren't checked against measurements."], "members": [{"member": "e⁻ + SiH2(OMe)2 → SiH(OMe)2 + H⁻", "ωB97M-V": 3.29, "PBE0-D3(BJ)": 3.23, "r²SCAN-D4": 3.13, "B2GP-PLYP-D3(BJ)": 3.43, "CCSD(T)": 3.34}, {"member": "e⁻ + GeH2(OMe)2 → GeH(OMe)2 + H⁻", "ωB97M-V": 2.71, "PBE0-D3(BJ)": 2.77, "r²SCAN-D4": 2.66, "B2GP-PLYP-D3(BJ)": 2.94, "CCSD(T)": 2.87}, {"member": "e⁻ + SnH2(OMe)2 → SnH(OMe)2 + H⁻", "ωB97M-V": 2.31, "PBE0-D3(BJ)": 2.34, "r²SCAN-D4": 2.21, "B2GP-PLYP-D3(BJ)": 2.48, "CCSD(T)": 2.4}], "agreement": {"margin": 0.05, "all methods": {"on_each_member's_sign": {"agree": 3, "disagree": 0}, "on_each_pair's_order": {"agree": 3, "disagree": 0}}, "PBE0-D3(BJ) against ωB97M-V": {"on_each_member's_sign": {"agree": 3, "disagree": 0}, "on_each_pair's_order": {"agree": 3, "disagree": 0}, "mean_difference": 0.01, "mean_absolute_difference_as_percent_of_the_mean_size": 1.8, "mean_absolute_difference_in_changes_between_members_as_percent_of_their_mean_size": 12.2}, "r²SCAN-D4 against ωB97M-V": {"on_each_member's_sign": {"agree": 3, "disagree": 0}, "on_each_pair's_order": {"agree": 3, "disagree": 0}, "mean_difference": -0.103, "mean_absolute_difference_as_percent_of_the_mean_size": 3.7, "mean_absolute_difference_in_changes_between_members_as_percent_of_their_mean_size": 11.2}, "B2GP-PLYP-D3(BJ) against ωB97M-V": {"on_each_member's_sign": {"agree": 3, "disagree": 0}, "on_each_pair's_order": {"agree": 3, "disagree": 0}, "mean_difference": 0.18, "mean_absolute_difference_as_percent_of_the_mean_size": 6.5, "mean_absolute_difference_in_changes_between_members_as_percent_of_their_mean_size": 9.2}, "CCSD(T) against ωB97M-V": {"on_each_member's_sign": {"agree": 3, "disagree": 0}, "on_each_pair's_order": {"agree": 3, "disagree": 0}, "mean_difference": 0.1, "mean_absolute_difference_as_percent_of_the_mean_size": 3.6, "mean_absolute_difference_in_changes_between_members_as_percent_of_their_mean_size": 11.2}}}, {"quantity": "the threshold at 0 K of dissociative ionisation, in eV", "methods_and_checks": ["A threshold is the least energy that an electron has to bring for the parts at rest, with no barrier or resonance calculated, and a negative one means that the step gives out energy. Single points in PySCF, in a triple-zeta basis with diffuse functions (quadruple zeta for CCSD(T)), on ωB97X-D3(BJ) structures, with a shared spin–orbit shift and, unless the value is vertical, zero-point energy. A member may never have been made. Each ion has the lowest form that any start reached. Other isomers weren't searched for, and may lie lower. The check that follows covers only the members that are marked as within it. On 16 measured thresholds of dissociative ionisation (of halomethanes, three hydrides and three carbonyls), ωB97M-V is off by a mean of 0.25 eV (2.1%), which passes the limit of 3% that was set beforehand, as do its trends."], "members": [{"member": "e⁻ + SiH2(OMe)2 → SiH(OMe)2⁺ + H + 2 e⁻", "ωB97M-V": 10.29, "PBE0-D3(BJ)": 10.26, "r²SCAN-D4": 10.31, "B2GP-PLYP-D3(BJ)": 10.2, "CCSD(T)": 10.37}, {"member": "e⁻ + GeH2(OMe)2 → GeH(OMe)2⁺ + H + 2 e⁻", "ωB97M-V": 10.51, "PBE0-D3(BJ)": 10.44, "r²SCAN-D4": 10.47, "B2GP-PLYP-D3(BJ)": 10.39, "CCSD(T)": 10.55}, {"member": "e⁻ + SnH2(OMe)2 → SnH(OMe)2⁺ + H + 2 e⁻", "ωB97M-V": 10.43, "PBE0-D3(BJ)": 10.3, "r²SCAN-D4": 10.32, "B2GP-PLYP-D3(BJ)": 10.27, "CCSD(T)": 10.42}], "agreement": {"margin": 0.05, "all methods": {"on_each_member's_sign": {"agree": 3, "disagree": 0}, "on_each_pair's_order": {"agree": 2, "disagree": 0, "too_close_to_tell": 1}}, "PBE0-D3(BJ) against ωB97M-V": {"on_each_member's_sign": {"agree": 3, "disagree": 0}, "on_each_pair's_order": {"agree": 2, "disagree": 0, "too_close_to_tell": 1}, "mean_difference": -0.0767, "mean_absolute_difference_as_percent_of_the_mean_size": 0.7, "mean_absolute_difference_in_changes_between_members_as_percent_of_their_mean_size": 45.5}, "r²SCAN-D4 against ωB97M-V": {"on_each_member's_sign": {"agree": 3, "disagree": 0}, "on_each_pair's_order": {"agree": 2, "disagree": 0, "too_close_to_tell": 1}, "mean_difference": -0.0433, "mean_absolute_difference_as_percent_of_the_mean_size": 0.5, "mean_absolute_difference_in_changes_between_members_as_percent_of_their_mean_size": 59.1}, "B2GP-PLYP-D3(BJ) against ωB97M-V": {"on_each_member's_sign": {"agree": 3, "disagree": 0}, "on_each_pair's_order": {"agree": 3, "disagree": 0}, "mean_difference": -0.123, "mean_absolute_difference_as_percent_of_the_mean_size": 1.2, "mean_absolute_difference_in_changes_between_members_as_percent_of_their_mean_size": 31.8}, "CCSD(T) against ωB97M-V": {"on_each_member's_sign": {"agree": 3, "disagree": 0}, "on_each_pair's_order": {"agree": 2, "disagree": 0, "too_close_to_tell": 1}, "mean_difference": 0.0367, "mean_absolute_difference_as_percent_of_the_mean_size": 0.4, "mean_absolute_difference_in_changes_between_members_as_percent_of_their_mean_size": 40.9}}}, {"quantity": "the threshold at 0 K of dissociative attachment, with the electron on what remains, in eV", "methods_and_checks": ["A threshold is the least energy that an electron has to bring for the parts at rest, with no barrier or resonance calculated, and a negative one means that the step gives out energy. Single points in PySCF, in a triple-zeta basis with diffuse functions (quadruple zeta for CCSD(T)), on ωB97X-D3(BJ) structures, with a shared spin–orbit shift and, unless the value is vertical, zero-point energy. A member may never have been made. Each ion has the lowest form that any start reached. Other isomers weren't searched for, and may lie lower. Thresholds of attachment aren't checked against measurements."], "members": [{"member": "e⁻ + SiH2(OMe)2 → SiH(OMe)2⁻ + H", "ωB97M-V": 2.68, "PBE0-D3(BJ)": 2.64, "r²SCAN-D4": 2.71, "B2GP-PLYP-D3(BJ)": 2.79, "CCSD(T)": 2.76}, {"member": "e⁻ + GeH2(OMe)2 → GeH(OMe)2⁻ + H", "ωB97M-V": 1.32, "PBE0-D3(BJ)": 1.33, "r²SCAN-D4": 1.34, "B2GP-PLYP-D3(BJ)": 1.41, "CCSD(T)": 1.45}, {"member": "e⁻ + SnH2(OMe)2 → SnH(OMe)2⁻ + H", "ωB97M-V": 0.49, "PBE0-D3(BJ)": 0.45, "r²SCAN-D4": 0.45, "B2GP-PLYP-D3(BJ)": 0.44, "CCSD(T)": 0.52}], "agreement": {"margin": 0.05, "all methods": {"on_each_member's_sign": {"agree": 3, "disagree": 0}, "on_each_pair's_order": {"agree": 3, "disagree": 0}}, "PBE0-D3(BJ) against ωB97M-V": {"on_each_member's_sign": {"agree": 3, "disagree": 0}, "on_each_pair's_order": {"agree": 3, "disagree": 0}, "mean_difference": -0.0233, "mean_absolute_difference_as_percent_of_the_mean_size": 2.0, "mean_absolute_difference_in_changes_between_members_as_percent_of_their_mean_size": 2.3}, "r²SCAN-D4 against ωB97M-V": {"on_each_member's_sign": {"agree": 3, "disagree": 0}, "on_each_pair's_order": {"agree": 3, "disagree": 0}, "mean_difference": 0.00333, "mean_absolute_difference_as_percent_of_the_mean_size": 2.0, "mean_absolute_difference_in_changes_between_members_as_percent_of_their_mean_size": 3.2}, "B2GP-PLYP-D3(BJ) against ωB97M-V": {"on_each_member's_sign": {"agree": 3, "disagree": 0}, "on_each_pair's_order": {"agree": 3, "disagree": 0}, "mean_difference": 0.05, "mean_absolute_difference_as_percent_of_the_mean_size": 5.6, "mean_absolute_difference_in_changes_between_members_as_percent_of_their_mean_size": 7.3}, "CCSD(T) against ωB97M-V": {"on_each_member's_sign": {"agree": 3, "disagree": 0}, "on_each_pair's_order": {"agree": 3, "disagree": 0}, "mean_difference": 0.08, "mean_absolute_difference_as_percent_of_the_mean_size": 5.3, "mean_absolute_difference_in_changes_between_members_as_percent_of_their_mean_size": 4.6}}}]}